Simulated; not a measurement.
{"film": "TiN", "face": "TiN(100)", "precursor": "TiI4", "co_reactants": ["(CH3)2NNH2"], "about": "A calculated cycle of thermal atomic layer deposition (ALD), in growth on one face of the film itself, so it says nothing of nucleation on another material. Its values are calculated, and use a measurement only where they say so. The precursor and the process may never have been tried, and volatility wasn't calculated. * marks an adsorbed species, (g) a gas and (s) a solid. Formulas show which atoms are joined, and no multiple bonds.", "caveat": "In rev-vdW-DF2's tests of this slab with Cl, CO and an adatom, a finer k-mesh than the energies' moved an energy of adsorption by up to 0.03 eV (1.4%), a wider cell (where the site was the same) by 0.010 eV (0.5%), and more held layers by 0.12 eV (6.2%), where the percentages are of those energies' mean size. Its low work function can bring the program's warning of density in the vacuum, but 7.5 Å more vacuum moved the energies of NH₃, NH₂ and Br by under 0.001 eV (0.1% of their binding). Vibrations are taken on a rigid slab, so by the reduced mass the stretch of a bond to one of its N, other than H's, can be a quarter or more too low.", "series": ["Thermal ALD on TiN(100) with (CH3)2NNH2, in which the metal's precursor changes", "Thermal ALD on TiN(100) from TiI4, in which the co-reactant changes", "Thermal ALD from TiI4 and (CH3)2NNH2, in which the film or its face changes"], "conditions": "TiI4 at 10 Pa for 2 s, then (CH3)2NNH2 at 100 Pa for 10 s, each followed by 5 s in vacuum.", "method": {"slab": "The slab was cut from the crystal at rev-vdW-DF2's lattice (a = 4.230 Å), and is 6.4 Å thick, with its lowest 50% of atoms held and N and Ti outermost. In rev-vdW-DF2 it had the lowest surface energy of 6 endings with the film's own formula, of 6 low-index faces that aren't polar, each in its smallest cell.", "dft": "Plane-wave PAW DFT in our DFT code. Each adsorbed fragment and each step was calculated alone on a slab about 11 to 14 Å wide. Learned potentials proposed poses and paths, and rev-vdW-DF2 gave the structures and the adsorbates' harmonic vibrations. r²SCAN+rVV10, optB88-vdW and RPBE are single points on those. optB88-vdW is close kin to rev-vdW-DF2, so their agreement shows little. RPBE has no dispersion, and can leave a molecule unbound on those structures, which acts as a false barrier to its landing, so its kinetics means little for bulky precursors.", "network": "The steps were listed by rule: the loss of each ligand, the scissions of small fragments, chosen transfers of H and of ligands, and the ways to volatile products. A step outside that list may be faster. A metal complex or silane that any of our cycles doses is taken only in the pose in which it lands, even where a step makes it on the face. Some have a form that is lower by 0.2 to about 2 eV, so such a step can be far too slow. A larger ligand breaks down only by the one or two routes that a rough search with the learned potential PET-MAD found easiest, and takes H in one order. That choice matters: for one Ru precursor, adding other cycles' carbon fragments cut the growth 7 to 600 times, and the precursor's own deposition thousands of times. On a nitride the metal can also take one NH3, or a fragment of it, which may have fewer H as ligands leave. It keeps that while its other ligands leave in one assumed order. The metal and its N then join a nitride as at a kink, bare or with one adsorbed O, or in the further run with one halogen, and nitrides can grow in every run. No N bridges two adsorbed metal atoms, and the slab's own N can be bonded to, but leaves only by way of the solid. An amine or a hydrazine gives the metal N only by breaking on the face. For crowding, species with only N, H and the metal count as a co-reactant's, whichever reactant brought their N.", "rates": "Harmonic transition-state theory, on the adsorbates' own modes less a saddle's lowest, with those under 50 cm⁻¹ raised to that, and ideal gases with their full entropy. There's no tunnelling, and equivalent paths count once. Diffusion and a molecule's landing in its adsorbed state are assumed to have no barrier. An atom joins or leaves a solid, with no barrier, as a bare adatom. On a flat face a lone one usually lies well above the solid, so the last ligand may leave more easily at a real step or island. A metal atom can also do so with one of the face's O, as at a kink, and in a further run with one halogen. Either can give etching, which may or may not be real. Where DFT's layers of a compound film's own elements, or of Al or Zn, gather into islands, atoms also pass straight between those and the solids, which can speed etching as well as growth, though a step's values are a lone adatom's. Other atoms first have to leave theirs.", "simulation": "Our own mean-field rate equations, with 15 sites a nm² and nothing fitted to measurements, ran from the clean face for up to 100 cycles. Residues can go on building up for thousands, so even a growth that isn't marked as still changing may later fall, or stop. By-products never return, one with a metal, Si or B but no C or H leaves no faster than its vapour pressure in that functional allows (where it isn't also a reactant, and the calculated solids and 100 Pa of O2 can make it up; RPBE's is often many powers of ten above the others', and can give false etching), and the face keeps its structure. In a cycle, residues stay on top and block the face, and a solid that their chemical potentials favour is only noted. The precursor was also run by itself, on the steps that all its cycles on this face share, and once more with its metal's carbides, nitrides, oxides and phosphides free to grow and one atomic layer of the film within reach. Any carbon of its own can also become graphite, with no barrier, in a third such run, and in no other. In those three its own O, and its N except on a nitride, are crowded as its other fragments are. No other solid has a surface of its own, so the model can miss the growth of an oxide that ends a real window. The cycles ended sooner only where they repeated exactly, or were very slow to integrate. Any others are marked as still changing if their deposit varied by over 5% plus 0.005 atoms a nm² in the last 30, unless they swing. A swing's mean can depend on the time steps. The metal and each calculated compound of the film's two elements can grow, with no barrier to nucleation or to mixing, though a bare metal atom reaches a compound only through its pure solid, and one atomic layer of the earlier film can react in each cycle, or in the whole of a reactant's run by itself. Many windows rest on that depth. Bare foreign adatoms that are under 1e-20 a site name no solid, unless the face also holds islands of them, or bare carbon chains. A gas whose solids weren't calculated is assumed to have another halide's vapour pressure: TiI3 takes TiBr3's. In rev-vdW-DF2 at 300 °C, 37 pairs of one metal's like chlorides, bromides and iodides, of which at least one was under 100 Pa, differed by a mean 0.8 powers of ten (6% of the free energy of vaporisation), and Mo's and Rh's fluorides by up to 4.", "crowding": "A fragment's binding weakens as in DFT's layers of it, or of one with the same two or more atoms other than H, and steeply beyond the densest, which a small cell can make too sharp for a large ligand. Any other, and NH3, is raised by the layer's spreading pressure times its van der Waals footprint, and if it's volatile by at most its binding. Any attraction in DFT's layers is left out, unless single atoms gather into islands. A gas with a calculated vapour pressure counts as volatile above 1e-4 Pa, a sharp switch that can itself start or stop the growth. Only this cycle's own layers lend their curves, so another cycle on this face may crowd the same fragment differently. A molecule that may lie on top of the layer takes almost no room, so one that evaporates slowly can pile up past a layer. A metal complex's saddle is raised as its reactants are, and any other by the mean of its two sides. There are no hydrogen bonds between unlike species, so NH3 and H2O are hindered too much. In 5678 of our rev-vdW-DF2 calculations of a fragment or a saddle in a layer of another, made after this rule was chosen, the mean rise was 0.52 eV, and 0.80 eV by this rule, whose mean error was 0.50 eV (77% of the rises' mean size). 40% of those layers were of O, CO, Cl or F, and 75% on pure metals. A full layer can jam, since a step's products need their whole size in it, which can give a false lack of growth. Growth can be very sensitive to those sizes: making one residue 7% smaller cut one cycle's a hundredfold, and giving fragments that differ only in H their own sizes, in place of one, moved some onsets by over 200 K, in several functionals alike. The model also assumes that H crowds only H, that bare metal atoms crowd only each other, that a co-reactant's own O, N, halogen, Si, B, Al or Zn species crowd only each other (but for O beside a halide or oxide precursor), and that all the rest crowd each other. In DFT's layers those groups do crowd each other. The assumption stands in for a real layer's defects and for reactions on top of it, so the groups' amounts can add up to more than a real face holds. One further run has a single group. Where a layer was calculated in two cells, and its lone fragment binds more strongly in the wider one than in the narrower, that gain is left out, as is any smaller repulsion."}, "checks_against_measurements": ["This model missed our pass mark against published processes (70% of each outcome right, and temperatures within 50 K, better than guessing their median and 75% in order). So did an earlier version, whose cases guided its changes. It ran at its own doses, on flat faces, and is fitted to no case, but wasn't built blind to any. Growth counted, self-limited or not, at any temperature that the paper tried, unless one foreign solid stayed favoured. The figures are rev-vdW-DF2's. Its new cases are too few for a pass. Of 6 processes that grew the metal, it grew it in 3, but all of those are just old cases with one more dose. In 6 that grew an oxide or a nitride, it grew no metal, but nothing else either. For 7 precursors, its temperatures of decomposition were a mean 219 K from the published ones (42% of the absolute temperature; +162 K with its sign), or 120 K (23%; +40 K) if their carbon can become graphite, against 85 K for guessing their median. Many of the published ones are only upper bounds, and one is disputed. On the old cases, which are no test of the changes, it grew the metal in 19 of the 24 that did (RPBE in 4, and rev-vdW-DF2 in 2 if every adsorbate crowds every other), and wrongly in 3 of the 11 that didn't. It was off by 78 K (16%; +58 K) in 18 lowest reported temperatures of growth, against 47 K for guessing, and by 267 K (50%; +255 K) in 8 of decomposition, or 126 K (24%; +37 K) with graphite, against 86 K. Temperatures outside 50 to 650 °C count as those ends, and without graphite 9 of the 15 precursors didn't decompose below 650 °C. Most of the processes that grew the metal burn the ligands of Ru, Rh or Ir, and none confirms the model's growth from a chloride, or of a silicide or an aluminide.", "The model also missed our pass mark on published processes for Co, Cu, Ni, Pt, W and four nitrides, with no silicide or aluminide among them. They were listed beforehand, but the model was then changed after runs on closely related cycles, and a few weren't calculated. In rev-vdW-DF2 it grew the metal in 13 of 15 that did (7 if every adsorbate crowds every other, and 4 in RPBE), though two of those were only a Cu precursor's own decomposition. The count stayed at 13 until more of nitrogen's steps were added, which made it 14, but that came after these results had been seen, so the gain is no test. It grew the metal in just 2 of 12 more that had been set aside as poorer tests. It grew a conducting nitride in 2 of 10 that did, and only from 450 °C. Of 28 that gave an oxide, another nitride or nothing, it wrongly grew the conductor in 11 (4 with that crowding), and nothing in 14. With O₂ or O₃ as the only co-reactant, all 12 processes of Co, Cu, Ni and W really gave oxides, but it gave the metal in 7. It was off by a mean 122 K (23% of the absolute temperature; +89 K with its sign) in 11 lowest reported temperatures of growth, most of all on the nitrides, against 79 K for guessing their median. In 11 temperatures of decomposition, many only bounds and none on Cu or Ni, it was off by 264 K (51%; +264 K), or 135 K (26%; +84 K) with graphite, against 66 K. Those figures count as 650 °C the 2 that didn't grow below that, and the 7 that didn't decompose (1 with graphite).", "Against the tabulated enthalpies of 26 whole reactions of 12 precursors (halides, carbonyls and RuO₄), for each molecule of precursor, the mean absolute error was 1.57 eV (47% of the mean size) in rev-vdW-DF2, 1.59 (47%) in r²SCAN+rVV10, 1.94 (57%) in optB88-vdW and 1.76 (52%) in RPBE. Every one was too far uphill in every method, so the methods' spread doesn't show this error. VASP repeated three of them in all but RPBE, and was a further 0.05 to 0.36 eV uphill (2% to 13% of the error). In rev-vdW-DF2, 93 differences between them of over 0.3 eV (5.1 on average) were 15% off, and 95% had the right sign. So rev-vdW-DF2 missed our pass mark (0.5 eV and 15%). For 3 that burn two precursors' ligands, the mean absolute error was 5.53 eV (8.9% of the mean size) in rev-vdW-DF2, 4.46 (7.1%) in r²SCAN+rVV10, 5.67 (9.1%) in optB88-vdW and 4.88 (7.8%) in RPBE. So rev-vdW-DF2 missed our pass mark (the same).", "Against 15 barriers of small molecules on Ru, Rh, Ir and NiAl, derived from measurements (three are those of functionals that match molecular beams, one of them RPBE), the mean absolute error was 0.41 eV (46% of the mean size) in rev-vdW-DF2, 0.50 (55%) in r²SCAN+rVV10, 0.35 (39%) in optB88-vdW and 0.16 (18%) in RPBE. On average rev-vdW-DF2 put the 7 from the gas 0.56 eV (77%) too low, the 5 splittings on the surface 0.29 eV (31%) too low and the 3 recombinations 0.28 eV (22%) too high. In rev-vdW-DF2, 29 differences between them of over 0.2 eV (0.87 on average) were 58% off, and 86% had the right sign. So rev-vdW-DF2 missed our pass mark (0.2 eV and 25%, with differences under 50% off and 85% right in sign). RPBE met it. Trends between faces are barely tested. No measured case had a halogen, a precursor or a large ligand, or was on Mo or a silicide.", "Against 9 binding energies of H, O and small molecules on Ru, Rh and Ir, derived from measurements, the mean absolute error was 0.33 eV (29% of the mean size) in rev-vdW-DF2, 0.49 (43%) in r²SCAN+rVV10, 0.33 (29%) in optB88-vdW and 0.29 (25%) in RPBE. In rev-vdW-DF2, all of them were too strong. RPBE's error is mostly that of NH₃ and two alkanes, which it binds too weakly or not at all. In rev-vdW-DF2, 7 differences between them of over 0.2 eV (0.61 on average) were 25% off, and 100% had the right sign. So rev-vdW-DF2 missed our pass mark (0.2 eV and 25%, with differences under 50% off and 85% right in sign). Trends between faces are barely tested. No measured case had a halogen, a precursor or a large ligand, or was on Mo or a compound."], "this_network": {"fragments": 86, "steps": {"with a saddle": 153, "with no saddle on their lowest proposed path": 10, "with an estimated top": 9, "dropped, since a fragment of theirs falls apart by itself": 1, "left out for want of a value": 4}, "layers": 13, "left_out": ["Ti(NH2)I4* + H* → Ti(NH2)I3* + HI*", "Ti(NH3)I3* → Ti(NH2)(HI)I2*", "Ti(NH2)I2* → Ti(HI)(NH)I*", "Ti(NH2)I* → Ti(HI)(NH)*"]}, "how_steps_are_given": "Each functional's list is the reaction energy and the barrier (electronic, in eV), and log10 of the rate constant per second at 200, 300 and 400 °C. All are for the bare face, and count from reactants that lie apart, so crowding changes them. A rate is the constant times each reactant's coverage, and a landing's is for one site at its dose's pressure. The bonds and the prefactor are rev-vdW-DF2's, and the prefactor goes with the electronic barrier at 300 °C. The lists of fastest steps rank only scissions, chosen transfers and desorption, and not additions or most other reverse steps, which may be faster.", "cycle": {"simulation": "rev-vdW-DF2's at 400 °C", "outcome": "self-limited growth", "its last cycle's balance for each Ti atom, to two figures, without traces but with side reactions, which an endless supply of gas can make huge": "6.5 TiI4(g) + 2e+07 (CH3)2NNH2(g) → TiN(s) + 5.5 TiI3(g) + 180000 HN(CH3)2(g) + 2e+07 CH3NCH2(g) + 0.82 N2H4(g) + 800 NHNH(g) + 3400 H2(g) + 62000 N2(g) + 2e+07 NH3(g) + 9.4 HI(g)", "route": "One closed route along that cycle's net flows, for one unit of TiN. Others run beside it, so its net reaction needn't be the balance.", "net": {"reaction": "TiI4(g) + 4/3 (CH3)2NNH2(g) → TiN(s) + 4/3 CH3NCH2(g) + 1/6 N2(g) + 4 HI(g)", "electronic energy, and free energy at 200, 300 and 400 °C with each gas at 1 bar, in eV": {"rev-vdW-DF2": [1.41, -1.28, -1.71, -2.14], "r²SCAN+rVV10": [1.68, -1.01, -1.44, -1.87], "optB88-vdW": [1.47, -1.22, -1.65, -2.08], "RPBE": [1.61, -1.08, -1.5, -1.94]}, "agreement": "The functionals agree on the sign at 300 °C, where they differ by up to 0.27 eV, or 17% of its mean size."}, "doses": [{"dose": "TiI4", "sum": "TiI4(g) → TiI3* + I*", "steps": [{"step": "TiI4(g) → TiI4*", "rev-vdW-DF2": [-1.92, 0.0, 3.5, 3.5, 3.5], "r²SCAN+rVV10": [-2.62, 0.0, 3.5, 3.5, 3.5], "optB88-vdW": [-2.16, 0.0, 3.5, 3.5, 3.5], "RPBE": [-0.71, 0.0, 3.5, 3.5, 3.5]}, {"step": "TiI4* → TiI3* + I*", "note": "Its top is the highest of several saddles.", "rev-vdW-DF2": [-1.39, 0.03, 11.7, 11.8, 11.8], "r²SCAN+rVV10": [-1.43, 0.03, 11.7, 11.8, 11.8], "optB88-vdW": [-1.34, 0.04, 11.6, 11.7, 11.7], "RPBE": [-0.9, 0.19, 10.0, 10.3, 10.6], "bonds_at_the_saddle": "Ti–I 2.71 Å", "log10_prefactor": 12.0}]}, {"dose": "(CH3)2NNH2", "sum": "TiI3* + 4/3 (CH3)2NNH2(g) + I* → TiN(s) + 4/3 CH3NCH2(g) + 1/6 N2(g) + 4 HI(g)", "steps": [{"step": "(CH3)2NNH2(g) → (CH3)2NNH2*", "times": "4/3", "rev-vdW-DF2": [-1.15, 0.0, 5.0, 5.0, 4.9], "r²SCAN+rVV10": [-1.3, 0.0, 5.0, 5.0, 4.9], "optB88-vdW": [-1.26, 0.0, 5.0, 5.0, 4.9], "RPBE": [-0.02, 0.0, -0.4, -0.2, 0.0]}, {"step": "(CH3)2NNH2* → CH3N(CH3)NH* + H*", "times": "4/3", "rev-vdW-DF2": [0.29, 0.7, 6.5, 7.5, 8.2], "r²SCAN+rVV10": [0.08, 0.67, 6.8, 7.8, 8.5], "optB88-vdW": [0.17, 0.72, 6.2, 7.3, 8.0], "RPBE": [0.23, 0.75, 5.8, 7.0, 7.8], "bonds_at_the_saddle": "N–H 1.47 Å", "log10_prefactor": 13.6}, {"step": "CH3N(CH3)NH* → N(CH3)2* + NH*", "times": "4/3", "rev-vdW-DF2": [-0.4, 0.96, 4.0, 5.7, 6.9], "r²SCAN+rVV10": [-0.61, 0.93, 4.3, 5.9, 7.1], "optB88-vdW": [-0.56, 0.87, 4.9, 6.4, 7.5], "RPBE": [-0.79, 0.92, 4.4, 6.0, 7.1], "bonds_at_the_saddle": "N–N 1.99 Å", "log10_prefactor": 14.1}, {"step": "TiI3* + NH* → Ti(NH)I3*", "rev-vdW-DF2": [-2.01, 0.61, 6.0, 7.2, 7.9], "r²SCAN+rVV10": [-1.94, 0.83, 3.7, 5.2, 6.3], "optB88-vdW": [-1.94, 0.64, 5.7, 6.9, 7.7], "RPBE": [-1.66, 0.88, 3.1, 4.7, 5.9], "bonds_at_the_saddle": "Ti–N 3.63 Å", "log10_prefactor": 12.5}, {"step": "Ti(NH)I3* → Ti(NH)I2* + I*", "rev-vdW-DF2": [0.35, 0.45, 7.8, 8.7, 9.3], "r²SCAN+rVV10": [0.32, 0.47, 7.6, 8.5, 9.1], "optB88-vdW": [0.32, 0.43, 8.1, 8.9, 9.4], "RPBE": [0.03, 0.37, 8.7, 9.4, 9.9], "bonds_at_the_saddle": "Ti–I 4.25 Å", "log10_prefactor": 12.7}, {"step": "Ti(NH)I2* → TiNI2* + H*", "rev-vdW-DF2": [0.75, 1.23, 0.5, 2.5, 4.0], "r²SCAN+rVV10": [0.59, 1.25, 0.2, 2.3, 3.8], "optB88-vdW": [0.65, 1.29, -0.2, 2.0, 3.5], "RPBE": [0.7, 1.31, -0.5, 1.8, 3.4], "bonds_at_the_saddle": "N–H 1.36 Å", "log10_prefactor": 13.3}, {"step": "TiNI2* → TiNI* + I*", "rev-vdW-DF2": [1.02, 1.31, -1.4, 1.0, 2.7], "r²SCAN+rVV10": [0.86, 1.29, -1.2, 1.2, 2.9], "optB88-vdW": [0.97, 1.29, -1.2, 1.2, 2.9], "RPBE": [0.82, 1.34, -1.7, 0.8, 2.5], "bonds_at_the_saddle": "Ti–I 4.55 Å", "log10_prefactor": 12.5}, {"step": "N(CH3)2* → CH3NCH2* + H*", "times": "4/3", "rev-vdW-DF2": [1.05, 1.05, 2.9, 4.5, 5.7], "r²SCAN+rVV10": [1.1, 1.1, 2.2, 3.9, 5.2], "optB88-vdW": [1.01, 1.01, 3.1, 4.7, 5.8], "RPBE": [1.11, 1.14, 1.1, 3.1, 4.4], "bonds_at_the_saddle": "C–H 2.22 Å", "log10_prefactor": 13.7}, {"step": "CH3NCH2* → CH3NCH2(g)", "times": "4/3", "rev-vdW-DF2": [1.04, 1.04, 6.4, 8.1, 9.3], "r²SCAN+rVV10": [1.16, 1.16, 5.1, 7.0, 8.4], "optB88-vdW": [1.13, 1.13, 5.5, 7.3, 8.7], "RPBE": [0.27, 0.27, 13.0, 13.1, 13.1], "log10_prefactor": 17.3}, {"step": "TiNI* → TiN* + I*", "note": "Its lowest proposed path had no saddle. Any further barrier is the height of a pose on that path over the lowest one.", "rev-vdW-DF2": [0.95, 1.03, 2.2, 4.2, 5.6], "r²SCAN+rVV10": [1.12, 1.23, 0.0, 2.4, 4.1], "optB88-vdW": [0.94, 1.02, 2.3, 4.2, 5.6], "RPBE": [0.99, 1.13, 1.1, 3.3, 4.8], "log10_prefactor": 13.2}, {"step": "TiN* → TiN(s), as at a kink, with no saddle by assumption", "reaction_energy_eV": {"rev-vdW-DF2": -4.02, "r²SCAN+rVV10": -4.18, "optB88-vdW": -3.94, "RPBE": -3.71}}, {"step": "2 NH* → NHNH*", "times": "1/6", "rev-vdW-DF2": [-0.05, 1.56, -3.5, -0.6, 1.4], "r²SCAN+rVV10": [0.27, 1.83, -6.4, -3.0, -0.6], "optB88-vdW": [0.16, 1.64, -4.3, -1.3, 0.8], "RPBE": [0.38, 1.87, -6.8, -3.3, -0.9], "bonds_at_the_saddle": "N–N 2.02 Å", "log10_prefactor": 13.1}, {"step": "NHNH* → NHN* + H*", "times": "1/6", "rev-vdW-DF2": [0.93, 1.52, -1.9, 0.7, 2.5], "r²SCAN+rVV10": [0.83, 1.52, -2.0, 0.6, 2.5], "optB88-vdW": [0.84, 1.57, -2.5, 0.2, 2.1], "RPBE": [0.88, 1.58, -2.6, 0.1, 2.0], "bonds_at_the_saddle": "N–H 1.36 Å", "log10_prefactor": 14.0}, {"step": "NHN* → N2* + H*", "times": "1/6", "rev-vdW-DF2": [-0.43, 0.59, 8.0, 9.0, 9.7], "r²SCAN+rVV10": [-0.47, 0.68, 7.0, 8.1, 9.0], "optB88-vdW": [-0.49, 0.61, 7.8, 8.8, 9.5], "RPBE": [-0.68, 0.45, 9.4, 10.2, 10.7], "bonds_at_the_saddle": "N–H 1.10 Å", "log10_prefactor": 14.1}, {"step": "N2* → N2(g)", "times": "1/6", "rev-vdW-DF2": [0.47, 0.47, 10.4, 11.2, 11.6], "r²SCAN+rVV10": [0.54, 0.54, 9.7, 10.6, 11.1], "optB88-vdW": [0.52, 0.52, 9.9, 10.7, 11.3], "RPBE": [0.09, 0.09, 13.0, 13.1, 13.1], "log10_prefactor": 15.3}, {"step": "H* + I* → HI*", "times": "4", "rev-vdW-DF2": [1.23, 1.26, 0.3, 2.7, 4.5], "r²SCAN+rVV10": [1.61, 1.64, -3.7, -0.6, 1.6], "optB88-vdW": [1.35, 1.38, -1.0, 1.7, 3.6], "RPBE": [1.29, 1.33, -0.3, 2.2, 4.0], "bonds_at_the_saddle": "I–H 1.65 Å", "log10_prefactor": 13.8}, {"step": "HI* → HI(g)", "times": "4", "rev-vdW-DF2": [0.37, 0.37, 11.2, 11.7, 12.1], "r²SCAN+rVV10": [0.43, 0.43, 10.5, 11.1, 11.6], "optB88-vdW": [0.43, 0.43, 10.5, 11.2, 11.6], "RPBE": [-0.07, 0.0, 13.0, 13.1, 13.1], "log10_prefactor": 15.0}]}]}, "competing_reactions": {"fastest_steps_of_each_reactant_and_ligand": {"TiI4*": [{"step": "TiI4* → TiI3* + I*", "values": "as above"}, {"step": "TiI4* + H* → TiI3* + HI*", "note": "Its top is the highest of several saddles.", "rev-vdW-DF2": [-0.15, 0.31, 7.5, 8.3, 8.8], "r²SCAN+rVV10": [0.19, 0.43, 6.2, 7.2, 7.9], "optB88-vdW": [0.01, 0.42, 6.3, 7.3, 7.9], "RPBE": [0.39, 0.54, 5.0, 6.2, 7.0], "bonds_at_the_saddle": "Ti–I 2.69 Å, I–H 2.85 Å", "log10_prefactor": 11.0}, {"step": "TiI4* → TiI4(g)", "rev-vdW-DF2": [1.92, 1.92, -2.7, 0.7, 3.0], "r²SCAN+rVV10": [2.62, 2.62, -10.1, -5.4, -2.2], "optB88-vdW": [2.16, 2.16, -5.3, -1.4, 1.2], "RPBE": [0.71, 0.71, 10.3, 11.4, 12.2], "log10_prefactor": 17.6}], "(CH3)2NNH2*": [{"step": "(CH3)2NNH2* → N(CH3)2* + NH2*", "rev-vdW-DF2": [-1.31, 0.41, 9.6, 10.3, 10.7], "r²SCAN+rVV10": [-1.6, 0.46, 9.1, 9.8, 10.3], "optB88-vdW": [-1.46, 0.35, 10.2, 10.7, 11.1], "RPBE": [-1.65, 0.43, 9.4, 10.1, 10.5], "bonds_at_the_saddle": "N–N 1.82 Å", "log10_prefactor": 13.8}, {"step": "(CH3)2NNH2* → (CH3)2NNH2(g)", "rev-vdW-DF2": [1.15, 1.15, 6.5, 8.4, 9.7], "r²SCAN+rVV10": [1.3, 1.3, 4.9, 7.1, 8.6], "optB88-vdW": [1.26, 1.26, 5.3, 7.4, 8.9], "RPBE": [0.02, 0.02, 13.0, 13.1, 13.1], "log10_prefactor": 18.5}, {"step": "(CH3)2NNH2* → CH3N(CH3)NH* + H*", "values": "as above"}]}, "the_precursor_alone": {"about": "One dose and purge of the precursor on the clean face at 400 °C, in rev-vdW-DF2's simulation.", "gases_given_off_less_taken_up_per_nm2": {"TiI4(g)": -1.7, "TiI3(g)": 0.7, "I2(g)": 0.0076}, "left_on_each_nm2": {"I*": 1.6, "TiI3*": 0.96}, "one_of_its_routes": "TiI4(g) → TiI3* + I*", "steps": [{"step": "TiI4(g) → TiI4*", "values": "as above"}, {"step": "TiI4* → TiI3* + I*", "values": "as above"}]}, "by_thermodynamics": {"about": "Each reactant's most favourable overall reaction by itself or with the film, whatever its rate, among the calculated solids and this network's gases, by rev-vdW-DF2's free energy at 300 °C.", "TiI4": "none", "(CH3)2NNH2": {"reaction": "(CH3)2NNH2(g) → N2(g) + 2 CH4(g)", "electronic energy, and free energy at 200, 300 and 400 °C with each gas at 1 bar, in eV": {"rev-vdW-DF2": [-1.71, -3.26, -3.54, -3.81], "r²SCAN+rVV10": [-1.76, -3.32, -3.59, -3.87], "optB88-vdW": [-1.83, -3.38, -3.66, -3.94], "RPBE": [-2.3, -3.86, -4.13, -4.41]}, "agreement": "The functionals agree on the sign at 300 °C, where they differ by up to 0.59 eV, or 16% of its mean size."}}, "decomposition_in_the_gas": {"method": "Single points in Gaussian bases in our DFT code, on PBE0-D3(BJ) structures, for the single steps that a search with the learned potential OrbMol-v2 found likeliest. Saddles have transition-state theory's rates, and bonds that break without one a ceiling, from rejoining at every collision. The rates are for 10 Pa of the vapour in 100 Pa of N2, and are forward ones alone, so less is lost where the products rejoin. Surfaces, chains and routes of several steps aren't counted, and can be far faster. Against 5 measured rates of silanes' and aluminium alkyls' eliminations at high pressure, the rates were off by a mean factor of 18.1 in ωB97M-V, 19.8 in PBE0-D3(BJ) and 86.0 in r²SCAN-D4. As free-energy barriers, in ωB97M-V, 8 differences between them of over 0.2 eV (0.68 on average) were 29% off, and 100% had the right sign. So ωB97M-V missed our pass mark (tenfold, with differences under 50% off and 85% right in sign). No transition metal's rate was checked, nor the slowing at low pressure. These rates aren't in the simulation.", "TiI4": {"fastest_at_400_°C": "TiI4 → TiI3 + I", "doubts": ["Some of these results are doubtful; see the notes after them."], "log10 of a ceiling on the calculated channels' forward rate per second at 200, 300 and 400 °C": {"ωB97M-V": [-5.8, -2.7, -0.6], "PBE0-D3(BJ)": [-9.5, -5.7, -3.1], "r²SCAN-D4": [-12.3, -7.9, -4.9], "ωB97M(2)": [-12.8, -8.3, -5.2], "CCSD(T)": [-11.4, -7.2, -4.3]}, "notes_on_the_results": {"doubts": ["ωB97M-V's energy of TiI4 → TiI3 + I is 59 kJ/mol below CCSD(T)'s 280 (both electronic), so the main value is unsure."]}}, "(CH3)2NNH2": {"fastest_at_400_°C": "(CH3)2NNH2 → N(CH3)2 + NH2", "log10 of a ceiling on the calculated channels' forward rate per second at 200, 300 and 400 °C": {"ωB97M-V": [-9.6, -4.9, -1.7], "PBE0-D3(BJ)": [-8.5, -4.0, -1.1], "r²SCAN-D4": [-6.3, -2.5, 0.1], "ωB97M(2)": [-10.2, -5.3, -2.0], "CCSD(T)": [-9.4, -4.7, -1.6]}}}}, "simulated_growth": {"about": "Simulated every 25 °C. Growth is the metal's atoms a nm² in the last cycle, and counts from 0.15. It's unlimited, as in chemical vapour deposition, if it's over 30 or if a dose of the precursor by itself still deposits over a quarter as much after 200 to 1,900 s of it, on the shared steps, which lack any traps or routes that this cycle's add. That deposit may then still be changing, by tenfold or more. What one reactant deposits otherwise is named at about that share, and etching is a net loss of the metal. Such rates assume an endless supply of gas. Self-limited growth needn't be saturated, since the cycle may clear the residues that stop a reactant by itself. A window is where growth is self-limited, the metal's share of the deposit is within 9 at.% of the film's, the precursor doesn't go on depositing with its residues, and no foreign solid is named. One is named only if it's favoured at the end of every dose (in unlimited growth, of the precursor's), among the elements and the incomplete set of compounds, nearly all binary, that were calculated. The face also has to hold over one atom a nm² of each of its foreign elements, even if only in whole ligands, so a solid may be favoured within a window too. Of several, the one that gains most for each of its atoms is named, though another may be more stable. Where the cycles swing, and no solid passes that test in all of them, one that passes it in over half of them is named. All four functionals put every checked deposition from a halide, a carbonyl or RuO4 too far uphill, by about half of its enthalpy's mean size, so a lack of growth, or etching, may be false even where they agree.", "doubt": "On a nitride the model has only some of the states through which a real cycle may run, and the metal has to lose its halogens and organic ligands before it joins the film. That can decide the outcome, so a lack of growth may be false. Whether rev-vdW-DF2 has a window rests on which adsorbates are assumed to crowd each other.", "rev-vdW-DF2": {"outcomes": {"50 to 375 °C": "no growth of TiN", "400 to 425 °C": "self-limited growth", "450 to 650 °C": "no growth of TiN"}, "°C": [100, 150, 200, 250, 300, 350, 400], "Ti in a cycle": [0, 0, 0, 0, 0, 0, 0.15], "N in a cycle": [0, 0, 0, 0, 0, 0, 0.15], "Ti from the precursor alone": [0, 0, 0, 0, 0, 0, 0], "at_375_°C_where_the_cycles_give_no_growth": {"left_on_each_nm2": {"TiNI3*": 1.1, "TiNI2*": 0.4, "Ti(NH)I3*": 0.39, "I*": 0.26}, "most_limiting_step": "TiNI* → TiN* + I*, in the dose and purge of (CH3)2NNH2. Its barrier on the bare face is 1.03 eV. Made ten times faster both ways, it raises the growth a few cycles later from 0.0093 to 0.069, the most of 47 tried that pile up no residue. Over the last 20 of 200 more cycles the mean growth is 0.07 with that haste, and 0.0093 without."}}, "r²SCAN+rVV10": {"outcomes": {"50 to 650 °C": "no growth of TiN"}, "°C": [100, 150, 200, 250, 300, 350, 400], "Ti in a cycle": [0, 0, 0, 0, 0, 0, 0], "N in a cycle": [0, 0, 0, 0, 0, 0, 0], "Ti from the precursor alone": [0, 0, 0, 0, 0, 0, 0], "at_400_°C_where_the_cycles_give_no_growth": {"left_on_each_nm2": {"TiNI3*": 1.8, "I*": 0.56}, "most_limiting_step": "The face is still slowly filling with I, of which the doses remove less than they bring."}}, "optB88-vdW": {"outcomes": {"50 to 375 °C": "no growth of TiN", "400 to 425 °C": "self-limited growth", "450 to 650 °C": "no growth of TiN"}, "°C": [100, 150, 200, 250, 300, 350, 400], "Ti in a cycle": [0, 0, 0, 0, 0, 0, 0.33], "N in a cycle": [0, 0, 0, 0, 0, 0, 0.33], "Ti from the precursor alone": [0, 0, 0, 0, 0, 0, 0], "where_the_layer_swings_from_cycle_to_cycle_so_that_the_last_ones'_mean_is_given": "325 °C", "at_375_°C_where_the_cycles_give_no_growth": {"left_on_each_nm2": {"TiNI3*": 1.1, "TiNI2*": 0.52, "I*": 0.39}, "most_limiting_step": "TiNI* → TiN* + I*, in the dose and purge of (CH3)2NNH2. Its barrier on the bare face is 1.02 eV. Made ten times faster both ways, it raises the growth a few cycles later from 0.032 to 0.21, the most of 48 tried that pile up no residue. Over the last 20 of 200 more cycles the mean growth is 0.22 with that haste, and 0.032 without."}}, "RPBE": {"outcomes": {"50 to 650 °C": "no growth of TiN"}, "°C": [100, 150, 200, 250, 300, 350, 400], "Ti in a cycle": [0, 0, 0, 0, 0, 0, 0], "N in a cycle": [0, 0, 0, 0, 0, 0, 0], "Ti from the precursor alone": [0, 0, 0, 0, 0, 0, 0], "at_400_°C_where_the_cycles_give_no_growth": {"left_on_each_nm2": {"I*": 1.8}, "most_limiting_step": "I* → I(g), in the dose and purge of TiI4. Its barrier on the bare face is 2.56 eV. Made ten times faster both ways, it raises the growth a few cycles later from 3.2e-05 to 0.00012, the most of 27 tried that pile up no residue. Over the last 20 of 200 more cycles the mean growth is 0.0001 with that haste, and 3.2e-05 without."}}, "rev-vdW-DF2, if every adsorbate crowds every other": {"50 to 400 °C": "no growth of TiN", "425 °C": "self-limited growth", "450 to 650 °C": "no growth of TiN"}, "rev-vdW-DF2, if a metal atom can join or leave the film with one halogen, as at a kink": {"50 to 275 °C": "no growth of TiN", "300 to 425 °C": "self-limited growth", "450 to 650 °C": "no growth of TiN"}}, "one_simulated_cycle": {"about": "Cycle 27 of rev-vdW-DF2's simulation at 400 °C, on each nm². Only the largest amounts are given.", "doses": [{"dose": "TiI4", "gases_given_off_less_taken_up": {"TiI4(g)": -0.98, "TiI3(g)": 0.83, "HI(g)": 0.037, "I2(g)": 0.0057}, "left_after_its_purge": {"TiNI3*": 1.2, "I*": 0.98, "TiI3*": 0.15}, "change_in_solids": {}}, {"dose": "(CH3)2NNH2", "gases_given_off_less_taken_up": {"(CH3)2NNH2(g)": -3000000, "NH3(g)": 3000000, "CH3NCH2(g)": 3000000, "HN(CH3)2(g)": 28000, "N2(g)": 9500, "H2(g)": 510, "NHNH(g)": 120}, "left_after_its_purge": {"TiNI3*": 0.79, "I*": 0.47, "TiNI2*": 0.46, "Ti(NH)I3*": 0.072}, "change_in_solids": {"TiN(s)": 0.15}}]}, "simulated_window_up_to_400_°C": {"rev-vdW-DF2": "400 °C", "r²SCAN+rVV10": "none", "optB88-vdW": "400 °C", "RPBE": "none", "agreement": "The functionals disagree on whether there is one.", "rev-vdW-DF2, if every adsorbate crowds every other": "none", "rev-vdW-DF2, if the steps whose tops weren't found have no barrier": "400 °C", "rev-vdW-DF2, if a metal atom can join or leave the film with one halogen, as at a kink": "300 to 400 °C"}}